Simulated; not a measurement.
{"title": "A matched pair for the selective deposition of Ru: RuO₄, with no inhibitor, on NH-covered TaN and on SiO₂", "precursor": "RuO₄ [ruthenium tetroxide]", "co-reactant": "H₂ [hydrogen]", "series": ["Selective deposition: RuO₄ [ruthenium tetroxide], with no inhibitor, on two surfaces. The first is each member in turn, and the second is amorphous SiO₂ with 4.1 OH per nm²", "Selective deposition: each precursor, with no inhibitor, on two surfaces. The first is θ-TaN(0001), with a full layer of NH in the places of the next N, and the second is amorphous SiO₂ with 4.1 OH per nm²"], "method": "Plane-wave PAW DFT, on periodic slabs. Learned potentials quenched any glass and proposed the poses and paths, and r²SCAN+rVV10 refined the lowest, so it gives the structures, bond lengths and charges. The other functionals' energies are single points on those structures, with hybrids only where the slab has a gap. A lower pose or path may exist, and only a few sorts of first reaction were searched.", "known_errors": "Such calculations failed our test of whether they predict a measured selectivity. A kinetic rule, which we fixed beforehand, turned their energies into a call of growth on one surface, on the other, or with no selectivity. It was right for 22 of 50 published cases (44%), where always saying “no selectivity” is right for 25. Of the 25 selective cases it got 6 and had 3 backwards, and it called 9 of the other 25 selective. Where all the functionals agreed it was right for 19 of 38. On 24 further cases it got 11, as does that same guess. This tests the slabs, the energies and that rule together, and says nothing of any one energy's accuracy. The simpler comparisons of rates that are given here weren't tested themselves, and neither they nor the methods' agreement should be read as a forecast of whether or where a film grows. Each surface is one small, ideal patch, which is taken to stay as it is. A rate is that of the most reactive site that was found, however scarce, so a face with few such sites can seem as reactive as one with many. Steps, grain boundaries, dirt, later reactions, the precursor's decomposition in the gas and the growth of nuclei are left out, so a ratio of first steps' rates isn't a film's selectivity. This method's transition states missed our check against measurements: r²SCAN+rVV10 put 18 of 19, mostly of small molecules on silicon and metals, lower against the gas than experiments do, and was off by 0.38 eV on average (76% of their mean size, or 3.7 decades in a rate at 250 °C), and rev-vdW-DF2 by 0.30 eV (59%). A second check judged r²SCAN+rVV10's mean errors by pass marks that we fixed beforehand. Its measurements are mostly of small molecules, and its desorptions mostly of weakly bound ones, near 200 K. The 55 free-energy barriers to desorption from metals were 22% off, mostly too high, which passes, but is no better than guessing one value for all (rev-vdW-DF2 was 30% off, mostly too low, and misses). Without Au and Ag r²SCAN+rVV10's error is 32%, which would miss. The 31 on bare oxides and graphite were 18% off, which passes (rev-vdW-DF2 was 29% off, and misses). The 20 prefactors of desorption were 1.5 decades off, mostly too high, which only just passes, but is no better than guessing one value for all. The 16 free-energy barriers to a first reaction on metals were 26% off, mostly too low, which misses (rev-vdW-DF2 was 26% off, mostly too low, and misses). The 14 free-energy barriers to a layer's decomposition on metals were 51% off, mostly too high, which misses, and is no better than guessing one value for all (rev-vdW-DF2 was 50% off, and misses). The worst was four times too high, in a perfect layer that left its fragments no free site, and 3 more layers gave no value. The 10 chances that a precursor reacts at a collision were 4.2 decades off, too high in 8, which misses, and is no better than guessing one value for all (rev-vdW-DF2 was 4.0 decades off, too high in 8, and misses). About half of those references are our estimates from the dose that saturates a face, whereas the calculation is for its best site. The 12 chances that H₂ or CH₄ reacts at a collision with a metal were 1.6 decades off, too high in 12, which passes (rev-vdW-DF2 was 1.0 decades off, too high in 10, and passes). The 43 full layers' densities were 27% off, which misses. On metals the outcome was right for 42 of 43 molecules that react on heating, and 18 of 27 that leave whole, which misses. Another 5 of its slowest cases hadn't ended. No rate was checked for a precursor of Mo, Ru or Hf, on a native oxide, or for any precursor on a layer. The SiO₂ slab isn't in its lowest form. The values here count from the slab as it was prepared, unless they say otherwise.", "definitions": "Energies are electronic ones, in eV, with no zero-point term. A binding energy, a top and a reaction energy count from the surface and the molecule apart, and are negative where they lie lower. A reaction's top is its highest saddle, or what stands in for one, and its products may lie higher still. Its barrier is that top above the whole molecule's bound state, as it's given. No barrier was searched between that state and the gas or a path's start, so the desorption barrier is taken as the binding's size. A reaction's values are those of the site where its path was followed, and its product may lie lower at another. A table of the fastest reaction's rates takes each method's own fastest at each temperature. A star marks what is bound to the surface, and ·H a molecule or ligand that has taken up a hydrogen.", "rates": {"about": "Rates are by transition-state theory, from each named method's energies on r²SCAN+rVV10's structures, with a value for each temperature. The spread is the range of the methods' logarithms. rev-vdW-DF2 and optB88-vdW are close kin, so their agreement shows little. Gases are ideal, with their translation, rigid rotation, symmetry number and spin. Calculated vibrations are r²SCAN+rVV10's harmonic ones, of the whole molecule and of the surface's light atoms that it engages. A small imaginary one counts as real, and any under 50 cm⁻¹ is raised to that. Every site is taken to cover 0.2 nm², to match the calculated one, to ignore its neighbours and to trap each molecule that strikes it while it's empty. Desorption follows from that by detailed balance. “At once” marks a constant over kT/h, about 10¹³ s⁻¹, where this theory fails and no spread is given. A reaction's rate is how fast an unreacted site is converted for good, if that were its only reaction. A product can fall back until its by-product leaves, or until a further step uses it up, which is assumed to take a second. Only the time that a site spends unreacted is counted, so a rate can exceed that step's. The rate includes the wait for a molecule, so it can't exceed the collisions, and methods that all reach that limit may still differ on the barrier. Tunnelling, other conformers and a weakly bound molecule's free gliding are left out, so the spread isn't the whole error. These are single steps on an ideal face, and not rates of growth.", "celsius": [150, 250, 350], "pressures_Pa": {"precursor": 10, "co-reactant": 100}}, "surfaces": {"NH-covered TaN": {"is": "θ-TaN(0001), with a full layer of NH in the places of the next N", "note": "θ-TaN has the structure of WC, and isn't the usual hexagonal phase, ε. Barrier films are mostly cubic or amorphous. The full, ordered layer is an idealised ending.", "work_function_eV": {"r²SCAN+rVV10": 2.92}}, "SiO₂": {"is": "amorphous SiO₂ with 4.1 OH per nm²", "note": "This is one patch of 1.5 nm² of one glass, whose sites differ from each other and from other patches'. It has strained small rings, and hollows about 5 Å deep.", "slab's_band_edges_from_the_vacuum_eV": {"r²SCAN+rVV10": {"highest_filled": -8.15, "lowest_empty": -1.93}, "HSE06-D3(BJ)": {"highest_filled": -9.09, "lowest_empty": -1.75}}}}, "precursor_on_the_clean_surfaces": {"NH-covered TaN": {"cell": "0.89 nm², 108 atoms before the gas, 3×3 k-points and 540 eV", "doubts": ["Some of these results are doubtful; see the notes after them."], "whole_molecule": {"held_by": "2 bonds between its O and the face's Ta and 1 hydrogen bond between its O and the face's H", "shortest_distances_Å": {"its O to the face's Ta": 1.92, "its O to the face's H": 1.91}, "its_most_stretched_bond": "Ru–O, by 16%", "bader_charge_of_the_bound_molecule_e": -1.78, "binding_energy_eV": {"r²SCAN+rVV10": -3.22, "rev-vdW-DF2": -2.28, "optB88-vdW": -2.73, "spread": "0.94 eV (29%)"}, "vibrations": "calculated", "desorption": {"log10_prefactor_per_second_at_250_C": 16.2, "log10_rate_constant_per_second": {"r²SCAN+rVV10": [-21.3, -14.1, -9.2], "rev-vdW-DF2": [-10.1, -5.0, -1.6], "optB88-vdW": [-15.4, -9.3, -5.2], "spread": [11.2, 9.1, 7.6]}}}, "fastest_reaction_by_r²SCAN+rVV10_at_250_C": {"equation": "N–H* + RuO₄ → N* and (RuO₄·H)*", "sort": "transfer of the hydrogen of the face's N–H to its oxo ligand", "lengths_at_its_top_Å": {"N–H, parting": 1.22, "H–O, forming": 1.32}, "bader_charge_of_the_gas's_atoms_at_its_end_e": -1.98, "barrier_eV": {"r²SCAN+rVV10": 0.1, "rev-vdW-DF2": 0.15, "optB88-vdW": 0.17, "spread": "0.07 eV (70%)"}, "top_eV": {"r²SCAN+rVV10": -3.13, "rev-vdW-DF2": -2.13, "optB88-vdW": -2.56, "spread": "1.00 eV (32%)"}, "reaction_energy_eV": {"r²SCAN+rVV10": -3.85, "rev-vdW-DF2": -2.88, "optB88-vdW": -3.35, "spread": "0.97 eV (25%)"}, "vibrations": "calculated", "log10_prefactor_per_second_at_250_C": 12.5}, "log10_rate_of_the_fastest_reaction_per_site_per_second": {"r²SCAN+rVV10": [4.3, 4.2, 4.2], "rev-vdW-DF2": [4.3, 4.2, 4.2], "optB88-vdW": [4.3, 4.2, 4.2], "spread": [0.0, 0.0, 0.0]}, "notes_on_the_results": {"doubts": ["The face has rearranged under the bound molecule, in that 3 of its Ta–N bonds parted. The binding includes that, and no barrier to it was searched for."]}}, "SiO₂": {"cell": "1.45 nm², 101 atoms before the gas, 1×1 k-points and 540 eV", "whole_molecule": {"held_by": "no bond or hydrogen bond, going by distances", "shortest_distances_Å": {"its Ru to the face's O": 3.24}, "bader_charge_of_the_bound_molecule_e": -0.02, "binding_energy_eV": {"r²SCAN+rVV10": -0.64, "rev-vdW-DF2": -0.49, "optB88-vdW": -0.7, "HSE06-D3(BJ)": -0.7, "ωB97M-V": -0.62, "spread": "0.21 eV (33%)"}, "vibrations": "calculated", "desorption": {"log10_prefactor_per_second_at_250_C": 15.2, "log10_rate_constant_per_second": {"r²SCAN+rVV10": [8.9, 10.1, 10.9], "rev-vdW-DF2": [10.6, 11.5, 12.1], "optB88-vdW": [8.2, 9.5, 10.4], "HSE06-D3(BJ)": [8.2, 9.6, 10.5], "ωB97M-V": [9.1, 10.3, 11.1], "spread": [2.4, 2.0, 1.7]}}}, "fastest_reaction_by_r²SCAN+rVV10_at_250_C": {"equation": "O–H* + RuO₄ → O–RuO₃(OH)*", "doubts": ["Some of these results are doubtful; see the notes after them."], "sort": "addition of the face's O–H to its oxo ligand", "lengths_at_its_top_Å": {"O–H, parting": 1.39, "H–O, forming": 1.07, "Ru–O, forming": 2.22}, "bader_charge_of_the_gas's_atoms_at_its_end_e": -0.1, "barrier_eV": {"r²SCAN+rVV10": 1.28, "rev-vdW-DF2": 1.2, "optB88-vdW": 1.24, "HSE06-D3(BJ)": 1.5, "ωB97M-V": 1.59, "spread": "0.39 eV (30%)"}, "top_eV": {"r²SCAN+rVV10": 0.64, "rev-vdW-DF2": 0.71, "optB88-vdW": 0.53, "HSE06-D3(BJ)": 0.81, "ωB97M-V": 0.97, "spread": "0.44 eV (69%)"}, "reaction_energy_eV": {"r²SCAN+rVV10": 0.51, "rev-vdW-DF2": 0.62, "optB88-vdW": 0.41, "HSE06-D3(BJ)": 0.64, "ωB97M-V": 0.67, "spread": "0.26 eV (51%)"}, "vibrations": "calculated", "log10_prefactor_per_second_at_250_C": 11.0, "notes_on_the_results": {"doubts": ["By r²SCAN+rVV10 at 250 °C its product mostly falls back, so its rate rests on the assumed further step, and would be higher if that is quicker."]}}, "log10_rate_of_the_fastest_reaction_per_site_per_second": {"r²SCAN+rVV10": [-19.1, -17.8, -16.9], "rev-vdW-DF2": [-20.4, -18.8, -17.7], "optB88-vdW": [-17.9, -16.8, -16.0], "HSE06-D3(BJ)": [-20.7, -19.1, -17.9], "ωB97M-V": [-21.1, -19.4, -18.2], "spread": [3.2, 2.6, 2.2]}}}, "co_reactant_on_the_clean_surface": {"NH-covered TaN": {"cell": "0.89 nm², 108 atoms before the gas, 3×3 k-points and 510 eV", "whole_molecule": {"held_by": "no bond or hydrogen bond, going by distances", "shortest_distances_Å": {"its H to the face's H": 2.27}, "bader_charge_of_the_bound_molecule_e": 0.0, "binding_energy_eV": {"r²SCAN+rVV10": -0.06, "rev-vdW-DF2": -0.05, "optB88-vdW": -0.07, "spread": "0.02 eV"}, "vibrations": "calculated", "desorption": {"log10_rate_constant_per_second": {"r²SCAN+rVV10": ["at once", "at once", 13.0], "rev-vdW-DF2": ["at once", "at once", 13.0], "optB88-vdW": ["at once", 12.9, 12.9], "spread": [null, null, 0.1]}}}, "reactions": "None was found, of the sorts that are searched."}}, "comparison": {"about": "These are calculated steps on ideal slabs, and no forecast of whether or where a film grows, even where the methods agree. A rule that we built on such steps called 22 of 50 published cases of selective deposition rightly (44%), where always saying “no selectivity” gets 25. What follows comes from the same states as the rates above. The precursor's uptake is how often an empty site gains it for at least a second. Where the bound molecule stays that long, every collision is assumed to count, less any that a calculated saddle before that state turns back. Otherwise it's the collisions times the chance of its likeliest reaction that leaves its central atom there. It has a range where a product can fall back or carry that atom off, or where the whole molecule, if it ignored its neighbours, would fill most sites but leaves within a second, as the further step that uses that state up takes a second or no time. Where r²SCAN+rVV10 has a by-product leave within that second, its calculated exit is the further step, and gives no range.", "log10_of_the_precursor's_uptake_on_NH-covered TaN_over_that_on_SiO₂": {"r²SCAN+rVV10": ["11.3 to 23.4", "10.0 to 22.0", "9.1 to 21.1"], "rev-vdW-DF2": ["12.2 to 24.7", "10.7 to 23.1", "9.6 to 21.9"], "optB88-vdW": ["10.1 to 22.2", "9.0 to 21.1", "8.2 to 20.3"], "spread": [2.5, 2.0, 1.6]}, "at_250_C": "By r²SCAN+rVV10, on NH-covered TaN the precursor binds by 3.2 eV and stays, and is assumed to be taken up at every collision, which is an upper limit, as any barrier on its way in is left out. On NH-covered TaN the face has to rearrange to reach its bound state. On SiO₂ the precursor is taken up by reacting (O–H* + RuO₄ → O–RuO₃(OH)*), at under 10^-10 s⁻¹, or at about 10^-6 s⁻¹ if that product, which can fall back, is used up at once. Its calculated uptake is at least tenfold faster on NH-covered TaN by all 3 methods."}, "run_times": {"about": "Measured hours of all the calculations that this pair draws on, most of which other records share. A card is a GPU.", "programs": ["dft", "dft", "PET-MAD-S 1.6.0", "dft-python", "simple-dftd3 1.7"], "r²SCAN+rVV10": {"core_hours": 1242.93}, "rev-vdW-DF2": {"core_hours": 32.63}, "optB88-vdW": {"core_hours": 24.06}, "HSE06-D3(BJ)": {"core_hours": 0.04, "card_hours": 0.03}, "ωB97M-V": {"core_hours": 0.08, "card_hours": 0.05}, "searches, and other runs": {"core_hours": 666.51, "card_hours": 0.03}}}